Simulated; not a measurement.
{"formula": "RbLaBeSe3", "space_group": "Cmcm", "property": "orbital make-up of the electronic states", "method": {"name": "r²SCAN+rVV10, with Löwdin's projections of the states", "program": "our DFT code", "known_error": "In our tests on 61 crystals, our DFT code and VASP agreed within 0.05 eV on a centre and 1 point on a share nine times in ten, but another choice of orbitals often changes a share by 10 to 60% of itself, and typically moves a centre by 0.1 eV, or by 0.3 for an early metal's d and 0.7 for a metal's p."}, "notes": ["Our DFT code projects the states on free atoms' orbitals, made orthogonal by Löwdin's method, and our own script averages over energy, so counts and shares are approximate.", "A shell's centre is the mean energy of the middle 80% of its filled states, over all its element's atoms, and its marks are the means around their 10% and 90% points. Its count includes its share of the bonds, so a formally empty shell has one too.", "Energies are from the valence-band top, and states are counted down to −12 eV, or −17 for Rb 4p, La 5d and Se 4p. A shell may have gaps between its marks, so its centre is a mean and needn't be a level. Weight in a distant band can pull a mark far out, and the centre too.", "The shares of the highest filled and the lowest empty state are means over any states that are degenerate with them. Those within 0.3 eV can differ, since a flatter band nearby can outweigh that state.", "The rest of the states lies in shells that aren't named, such as most elements' outer s, or in no orbital, as between the atoms. Most metals' empty p shells aren't projected on, so their neighbours' counts and shares take in part of that weight.", "The d shell of La is wide enough to take in part of the neighbours' states, so its weight in the filled states can be too high.", "The f shell of La is empty in the free atom, so its count is mixed in from other states, and its weight in the filled states depends much on the projection.", "r²SCAN puts the empty f levels of La too low, so their share of the lowest empty states can be too high.", "These states are calculated without spin–orbit coupling, which would split Rb 4p and Se 4p.", "The remaining notes are on the crystal's structure and ground state.", "The gap in r²SCAN+rVV10 is typically 20 to 30% too narrow, by our tests."], "values": {"filled_shells": {"Rb 4p": {"electrons_per_atom": 6.0, "centre_eV": -10.1, "lower_mark_eV": -10.3, "upper_mark_eV": -10.0}, "La 5d": {"electrons_per_atom": 1.7, "centre_eV": null, "lower_mark_eV": null, "upper_mark_eV": -0.9}, "La 4f": {"electrons_per_atom": 0.2, "centre_eV": -0.77, "lower_mark_eV": -3.8, "upper_mark_eV": -0.1}, "Se 4p": {"electrons_per_atom": 4.7, "centre_eV": -1.44, "lower_mark_eV": -3.1, "upper_mark_eV": -0.3}}, "shares_within_0.3_eV_of_the_valence_band_top_percent": {"Se 4p": 91, "La 4f": 4, "La 5d": 1, "the rest": 3}, "shares_within_0.3_eV_of_the_conduction_band_bottom_percent": {"La 5d": 62, "Se 4p": 11, "La 4f": 3, "the rest": 24}, "shares_of_the_highest_filled_state_percent": {"Se 4p": 91, "La 4f": 6, "the rest": 2}, "shares_of_the_lowest_empty_state_percent": {"La 5d": 67, "Se 4p": 10, "the rest": 23}}, "structure": {"cell": {"a": 4.216, "b": 14.756, "c": 11.4}, "sites": [["Rb", "4c", 0, 0.2619, 0.25], ["La", "4a", 0, 0, 0], ["Be", "4c", 0, 0.5457, 0.25], ["Se", "4c", 0, 0.9485, 0.25], ["Se", "8f", 0, 0.3741, 0.5863]], "relaxed_in": "r²SCAN+rVV10", "starting_structure": "a calculated one from the Open Quantum Materials Database"}, "ground_state": {"method": "r²SCAN+rVV10", "program": "our DFT code", "energy_above_hull_meV_per_atom": 81, "magnetic_order": "none"}, "notes_on_the_results": {"notes": ["Part of La 5d lies far down, among the s bands, which pull its lower mark down to −10.9 eV, and can pull its centre too, which comes out at −2.70 eV, so neither is given as a value.", "The highest energy at which Rb 4p holds most of the states is −9.94 eV, and the next band begins 5.70 eV above that."]}, "run_times": {"this_property": ["Our DFT code, r²SCAN+rVV10 single point with density of states (12 atoms, 108 k-points, 980-point k-mesh for the density of states): 59 s on 16 vCPUs (Intel Xeon)."]}}